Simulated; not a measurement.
{"formula": "Cu3Au3Zn", "space_group": "P6_3/m", "property": "orbital make-up of the electronic states", "method": {"name": "r²SCAN, with Löwdin's projections of the states", "program": "our DFT code", "known_error": "In our tests on 61 crystals, our DFT code and VASP agreed within 0.05 eV on a centre and 1 point on a share nine times in ten, but another choice of orbitals often changes a share by 10 to 60% of itself, and typically moves a centre by 0.1 eV, or by 0.3 for an early metal's d and 0.7 for a metal's p."}, "notes": ["Our DFT code projects the states on free atoms' orbitals, made orthogonal by Löwdin's method, and our own script averages over energy, so counts and shares are approximate.", "A shell's centre is the mean energy of the middle 80% of its filled states, over all its element's atoms, and its marks are the means around their 10% and 90% points. Its count includes its share of the bonds, so a formally empty shell has one too.", "In our tests against measurement (in arXiv:1505.05245 and arXiv:2007.11150), r²SCAN put the d states of Zn and Cd 1.6 to 3.2 eV too high.", "Energies are from the Fermi level, and states are counted down to −12 eV, or −17 for Zn 3d. A shell may have gaps between its marks, so its centre is a mean and needn't be a level. Weight in a distant band can pull a mark far out, and the centre too.", "Densities of states are of both spins, and are converged to about 5%, except beside narrow peaks and in dips. Those at the Fermi level are averaged over about 0.1 eV, so beside a steep edge they take in its tail.", "These states are calculated without spin–orbit coupling, which would split Au 5d."], "caution": "Some of these results are doubtful; see the notes after them.", "structure": {"cell": {"a": 7.301, "c": 4.391}, "sites": [["Cu", "6h", 0.0449, 0.2205, 0.25], ["Au", "6h", 0.4525, 0.3622, 0.25], ["Zn", "2c", "1/3", "2/3", 0.25]], "relaxed_in": "r²SCAN", "starting_structure": "a calculated one from the Alexandria database"}, "values": {"filled_shells": {"Cu 3d": {"electrons_per_atom": 9.8, "centre_eV": -2.65, "lower_mark_eV": -4.4, "upper_mark_eV": -1.7}, "Au 5d": {"electrons_per_atom": 9.8, "centre_eV": -4.88, "lower_mark_eV": -6.6, "upper_mark_eV": -2.6}, "Zn 3d": {"electrons_per_atom": 10.0, "centre_eV": -7.73, "lower_mark_eV": -8.0, "upper_mark_eV": -6.5}}, "states_at_the_fermi_level_per_eV_per_atom": 0.26, "mean_states_per_eV_per_atom_in_ranges_from_the_fermi_level": {"−1.5 to 0 eV": 0.34, "−0.3 to 0 eV": 0.3, "0 to 0.3 eV": 0.25, "0 to 1.5 eV": 0.26}, "shares_at_the_fermi_level_percent": {"Cu 3d": 16, "Au 5d": 11, "the rest": 73}, "states_at_the_fermi_level_per_eV_per_atom_of_its_element": {"Cu 3d": 0.097, "Au 5d": 0.066, "Zn 3d": 0.005}}, "ground_state": {"method": "r²SCAN", "program": "our DFT code", "energy_above_hull_meV_per_atom": 17, "magnetic_order": "none"}, "notes_on_the_results": {"notes": ["Within 1.5 eV of the Fermi level the density of states, per eV and atom and averaged over about 0.1 eV, is highest (0.42) at the lower end of that range. Within 1.5 eV of the Fermi level it is lowest (0.23) at +0.40 eV.", "The rest of the states lies in shells that aren't named, such as most elements' outer s, or in no orbital, as between the atoms. At the Fermi level it is so large that the named shells are a poor description. Most metals' empty p shells aren't projected on, so their neighbours' counts and shares take in part of that weight."]}, "run_times": {"this_property": ["Our DFT code, r²SCAN single point with density of states (14 atoms, 288 k-points, 1,815-point k-mesh for the density of states): 27 s on 16 vCPUs (AMD EPYC)."]}}